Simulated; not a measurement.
{"formula": "CuFeCr4Se4S4", "space_group": "F-43m", "property": "band gap and magnetic moments under pressure", "method": {"name": "r²SCAN, from cells of slightly less and more volume with the shape and atoms relaxed, at 0 K", "program": "dft", "known_error": "In our tests of r²SCAN on nine mostly stiff crystals without moments, the gap's dE/d ln V was on average 1.0 eV from the measured one and its dE/dP 7 meV per GPa, though a soft crystal's error per GPa can be many times that, and those tests say nothing of a magnet's slopes."}, "notes": ["The remaining notes are on the crystal's structure and ground state.", "r²SCAN's large moments can open a gap in a chalcogenide or pnictide of Fe, Co or Ni that is really a metal, as FeSe is, though a real gap may also be over twice as wide.", "r²SCAN can choose the wrong magnetic order, or give one to a crystal that really has none."], "caution": "Some of these results are doubtful; see the notes after them.", "structure": {"cell": {"a": 10.198}, "sites": [["Cu", "4a", 0, 0, 0], ["Fe", "4c", 0.25, 0.25, 0.25], ["Cr", "16e", 0.6317, 0.6317, 0.6317], ["Se", "16e", 0.3833, 0.3833, 0.3833], ["S", "16e", 0.8662, 0.8662, 0.8662]], "relaxed_in": "r²SCAN", "starting_structure": "a calculated one from the Materials Project"}, "values": {"gap_slope_with_pressure_meV_per_GPa": -27.1, "gap_slope_with_log_volume_eV": 2.25, "least_direct_gap_slope_with_log_volume_eV": 0.86, "log_moment_slope_with_log_volume": 0.52, "hydrostatic_bulk_modulus_GPa": 82.8}, "ground_state": {"method": "r²SCAN", "program": "dft", "energy_above_hull_meV_per_atom": 22, "band_gap_eV": 0.26, "magnetic_order": "ferrimagnetic"}, "notes_on_the_results": {"notes": ["With 1% less and more volume (steps of 0.01 in ln V), and the shape and atoms relaxed, in the same magnetic order, the pressure changes by +0.85 and −0.81 GPa, which is a bulk modulus of 82.8 GPa.", "The r²SCAN gap changes by −23 meV when squeezed and by +22 meV when stretched, so dE/d ln V is 2.25 eV and dE/dP is −27.1 meV per GPa.", "The least direct gap changes by −9 meV when squeezed and by +8 meV when stretched, so its dE/d ln V is 0.86 eV and its dE/dP is −10.4 meV per GPa.", "The integral of the spin density's size, which is 1.26 μB per atom, changes by −0.52% when squeezed and by +0.52% when stretched, so d ln m/d ln V is 0.52. The net moment doesn't change.", "A slope of under 1 eV in the volume is within the method's error, so even its sign is unsure."]}, "run_times": {"this_property": ["r²SCAN relaxation in a fixed cell, 3 runs (14 atoms, 5×5×5 k-mesh, spin-polarised): from 13 s (2 steps) to 19 s (3 steps) on 16 vCPUs (AMD EPYC), summing to 47 s.", "r²SCAN single point with band energies, 3 runs (14 atoms, 5×5×5 k-mesh, bands at 33 k-points, spin-polarised): 15 to 17 s each on 16 vCPUs (AMD EPYC), summing to 49 s.", "Together these used 26 vCPU-minutes."]}}